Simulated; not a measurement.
{"formula": "CuMgVO4", "space_group": "Cmcm", "property": "spin–orbit splittings at the band edges", "method": {"name": "r²SCAN with spin–orbit coupling", "program": "dft", "known_error": "In our tests on 11 semiconductors with no atom heavier than tellurium, r²SCAN's split-off energies were typically 5% under the measured ones (in Carrier and Wei, arXiv:cond-mat/0403409), while its gaps are usually too narrow, and its spin splittings have had only one test against measurement (Sakano et al., arXiv:1205.3005)."}, "notes": ["The bands, and so the gap, were made self-consistent with spin–orbit coupling, with no atom moved.", "The crystal has an inversion, which with time reversal keeps every level twofold, so no band's spins are split.", "Coordinates of k are in the reciprocal axes of the conventional cell.", "The remaining notes are on the crystal's structure and ground state.", "r²SCAN binds monovalent Cu in oxides too weakly against divalent Cu and the metal, by about 0.1 eV for each Cu atom in our test against measurement. So it makes Cu₂O unstable against CuO and Cu, though the real one is stable.", "r²SCAN puts Cu's and Ag's filled d levels too high, so such a compound's gap is typically 0.8 to 1.5 eV too narrow, and can close."], "structure": {"cell": {"a": 5.7, "b": 8.625, "c": 6.245}, "sites": [["Cu", "4c", 0, 0.3363, 0.25], ["Mg", "4a", 0, 0, 0], ["V", "4c", 0, 0.6436, 0.25], ["O", "8f", 0, 0.2412, 0.5299], ["O", "8g", 0.2479, 0.0231, 0.25]], "relaxed_in": "r²SCAN", "starting_structure": "a calculated one from the Materials Project"}, "values": {"r²SCAN_gap_without_the_coupling_eV": 1.36, "r²SCAN_gap_with_the_coupling_eV": 1.34, "valence_top_at": "near k = (0, 1, 0.4)", "conduction_bottom_at": "Γ", "valence_spin_splitting_meV": 0, "valence_spin_splitting_coefficient_α_eV_Å": 0, "conduction_spin_splitting_meV": 0, "conduction_spin_splitting_coefficient_α_eV_Å": 0}, "ground_state": {"method": "r²SCAN", "program": "dft", "energy_above_hull_meV_per_atom": 19, "magnetic_order": "none"}, "notes_on_the_results": {"notes": ["Without the coupling, neither edge is a threefold level that lies clear of the other bands, so no split-off energy is given."]}, "run_times": {"this_property": ["r²SCAN+SOC single point with band energies (14 atoms, 60 k-points, with a search for the band edges): 2.2 min on 16 vCPUs (AMD EPYC)."]}}